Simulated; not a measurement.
{"formula": "CsHoMgCl6", "space_group": "P312", "property": "Bader charges", "method": {"name": "r²SCAN+rVV10, with Bader's analysis of the density", "program": "our DFT code", "known_error": "In our tests on ten compounds of lanthanides with 4f in the core, our DFT code's charge on the lanthanide was 0.03 to 0.08 e higher than VASP's, and no other element's differed by more."}, "notes": ["A Bader charge is not an oxidation state: in a salt it's usually smaller, and in an alloy it also counts how the atoms share the space.", "Our own script averages the atoms' charges, and gives any maximum of the density on a bond between two like atoms of a non-metal or metalloid to those atoms.", "The remaining notes are on the crystal's structure and ground state.", "Ho is calculated as trivalent, with its 4f electrons held in the core, so their moment and levels are left out. Its PAW file is pslibrary's, regenerated with an added f projector that was set by agreement with VASP.", "The gap in r²SCAN+rVV10 is usually too narrow, but the 4f levels that are left out, above all Pr's and Tb's, can really lie inside a wide gap, and make the real one narrower still."], "values": {"mean_charges_e": {"Cs": 0.9, "Ho": 2.13, "Mg": 1.74, "Cl": -0.8}, "mean_basin_volumes_Å3": {"Cs": 39.0, "Ho": 14.6, "Mg": 5.5, "Cl": 34.0}}, "structure": {"cell": {"a": 6.662, "c": 7.664}, "sites": [["Cs", "1a", 0, 0, 0], ["Ho", "1d", "1/3", "2/3", 0.5], ["Mg", "1f", "2/3", "1/3", 0.5], ["Cl", "6l", 0.3792, 0.0126, 0.3083]], "relaxed_in": "r²SCAN+rVV10", "starting_structure": "a calculated one from the Alexandria database"}, "ground_state": {"method": "r²SCAN+rVV10", "program": "our DFT code", "energy_above_hull_meV_per_atom": 39, "magnetic_order_without_4f_moments": "none"}, "notes_on_the_results": {"notes": ["The basins leave out 11% of the cell, where the density is under 0.001 electrons per bohr³."]}, "run_times": {"this_property": ["Our DFT code, r²SCAN+rVV10 single point with Bader charges (9 atoms, 150 k-points): 31 s on 4 vCPUs (Intel Xeon)."]}}